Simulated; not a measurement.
{"formula": "Pu2F5", "space_group": "C2/c", "property": "band gap", "method": {"name": "HSE06, without phonons or spin–orbit coupling", "program": "dft", "known_error": "We have no test on such magnets, and in our tests on four magnetic dioxides of actinides HSE06 missed the measured gap by 0.3 eV on average."}, "notes": ["Whether the gap is direct is judged in the zone of the magnetic cell, which is twice as large as the crystal's primitive cell and folds its bands.", "Spin–orbit coupling, which is left out, splits a partly filled f shell, and may change this gap markedly.", "The remaining notes are on the crystal's structure and ground state.", "A partly filled 5f shell has several states in r²SCAN, and a calculation can end in one that is up to 0.1 eV per atom above the lowest, with another gap and another ranking of the magnetic orders.", "r²SCAN puts the filled 5f levels of plutonium too high and the empty ones too low, so the real gap may be much wider than r²SCAN's, as it was by 1.5 to 2 eV in our tests of three dioxides.", "r²SCAN can choose the wrong magnetic order, or give one to a crystal that really has none."], "caution": "The crystal's structure or ground state is in some doubt; see the notes after the results.", "values": {"band_gap_eV": 1.52, "gap_type": "direct", "least_direct_gap_eV": 1.52, "band_gap_with_spin_orbit_eV": null}, "structure": {"cell": {"a": 13.014, "b": 4.615, "c": 6.964, "beta": 100.29}, "sites": [["Pu", "8f", 0.1104, 0.1851, 0.0807], ["F", "4e", 0, 0.8484, 0.25], ["F", "8f", 0.0796, 0.3223, 0.4319], ["F", "8f", 0.2222, 0.0806, 0.8417]], "relaxed_in": "r²SCAN", "starting_structure": "a calculated one from the Alexandria database"}, "ground_state": {"method": "r²SCAN", "program": "dft", "energy_above_hull_meV_per_atom": 30, "band_gap_eV": 0.58, "band_gap_with_spin_orbit_eV": 0.56, "magnetic_order": "antiferromagnetic"}, "notes_on_the_results": {"notes": ["HSE06 with spin–orbit coupling isn't set up here for magnets. The change that the coupling makes in r²SCAN would leave a gap of 1.50 eV, but what it does to this partly filled shell there needn't hold in HSE06.", "The remaining notes are on the crystal's structure and ground state.", "Another structure of this formula, one from Alexandria in space group Ibam, lies 30 meV per atom below the crystal.", "The ground state's moments on plutonium are the spins alone, without the orbital moments that spin–orbit coupling brings. The real moments on plutonium, and their order, may be quite different, or they may vanish.", "The ground state's band edges weren't searched for again with spin–orbit coupling, so its gap with that may be too wide."]}, "run_times": {"this_property": ["HSE06 single point with band energies, 2 runs (28 atoms, 18 k-points, bands at 7 k-points, spin-polarised): 12 to 17 min each on 16 vCPUs.", "PBEsol+U single point, 2 runs (28 atoms, 8 k-points, spin-polarised): 41 s to 2.4 min each on 4 vCPUs (Intel Xeon).", "PBEsol+U search for the lowest filling of the orbitals (28 atoms, 8 k-points, spin-polarised, light settings): 5.2 min on 4 vCPUs (Intel Xeon).", "Together these used 8.3 vCPU-hours."]}}